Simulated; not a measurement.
{"title": "Ge dissolved in W₂C", "series": ["Ge in conducting carbides, between the sites", "Ge in conducting carbides, on a metal's site", "Ge in conducting carbides, on a non-metal's site", "Guests in W₂C, between the sites", "Guests in W₂C, on the C site", "Guests in W₂C, on the W site"], "method": "Plane-wave PAW DFT in our DFT code, in a neutral periodic cell of the ideal crystal, of fixed size, at 0 K, with no zero-point energy or spin–orbit coupling. The learned potential PET-OMat-S 1.0 proposed starting structures, and gives none of the values. r²SCAN relaxed them with quicker settings: a 2×2×2 k-mesh, a smearing of 0.2 eV, coarser grids, larger cores for a host's late metals, and plane waves that fade out around 390 eV. r²SCAN's energies are single points at those structures, on a 6×6×6 mesh (interpolated from a coarser one) with that cutoff at 390 eV and a search for lower electronic and magnetic states, and are extrapolated from a smearing of 0.1 eV to none. PBEsol, RPBE and optB86b-vdW gave single points on the coarse mesh, with spin only where r²SCAN has moments and with those structures stretched to each one's own lattice, and take r²SCAN's correction for the mesh.", "definitions": "A solution energy is that of putting one guest atom in the crystal, and is positive where that costs energy. The guest comes from diamond-cubic Ge. A removed host atom goes to a reservoir at either of two limits. Each is where the host meets that pure element (body-centred cubic W; diamond) or, if that comes first, where the other element's vacancies cost nothing. Each method has its own limits, which are named as in r²SCAN. These are outer bounds, which ignore antisites, the host's other compounds and any that the guest would form. A relaxation volume is by how much the defect would swell the crystal at a fixed shape (which the bulk modulus also assumes), from the cell's pressure. The strain energy is roughly what that swelling would take off the solution energy, and hasn't been taken off. A route's highest saddle includes the making of any vacancy, and so is its activation energy in equilibrium, along its easiest direction. Routes and sites that aren't listed aren't compared, and may be lower.", "known_errors": "These solution energies haven't been checked against measurements. Interstitials' barriers in compounds haven't been checked against measurements. In compounds, activation energies were on average 51% off the measured ones, and 9 of 10 were too high. That misses our mark for the values. In tests, a final mesh 1.6 times as dense moved 9 solution energies by 0.03 eV on average (0.9% of their size, and 0.06 eV at most). Cells of twice the size moved 15 solution energies by 0.05 eV on average (1.4% of their size, and 0.19 eV at most). VASP in our DFT code's place moved 9 solution energies by 0.01 eV on average (0.3% of their size, and 0.03 eV at most).", "host": {"name": "W₂C", "structure": "ε-Fe₂N type, a hexagonal metal with half its octahedral holes filled", "space_group": "P-31m (162)", "r²SCAN lattice constants, Å": [5.226, 5.226, 4.745], "r²SCAN bulk modulus, GPa": 352, "supercell": "108 sites, at least 11.48 Å from their images", "formation energy, eV per atom": {"r²SCAN": -0.03, "PBEsol": -0.08, "RPBE": -0.05, "optB86b-vdW": -0.07}, "r²SCAN mean Bader charges, e": {"W": 0.89, "C": -1.78}, "r²SCAN chemical potentials, in eV from the pure elements'": {"W-rich": {"W": 0.0, "C": -0.08}, "C-rich": {"W": -0.04, "C": 0.0}}}, "sites": {"on the W site": {"solution energy, eV": {"against pure W": {"r²SCAN": 3.05, "PBEsol": 2.82, "RPBE": 2.89, "optB86b-vdW": 2.87}, "W-rich": {"r²SCAN": 3.05, "PBEsol": 2.8, "RPBE": 2.86, "optB86b-vdW": 2.85}, "C-rich": {"r²SCAN": 3.01, "PBEsol": 2.7, "RPBE": 2.81, "optB86b-vdW": 2.77}}, "agreement": "r²SCAN, PBEsol, RPBE and optB86b-vdW put its value against pure W from 2.82 to 3.05 eV, a spread of 8% of r²SCAN's value.", "in r²SCAN": {"guest's nearest atoms' distances, Å": {"C": [2.15, 2.15, 2.26], "W": [2.58, 2.78, 2.78]}, "guest's Bader charge, e": 0.52, "guest's Bader volume, Å³": 12.7, "guest's moment, μB": 0.0, "relaxation volume, Å³": 1.0, "those distances in the perfect crystal, Å": {"C": [2.1, 2.12, 2.12]}, "guest's distance from the site, Å": 0.43, "largest move of a host atom, Å": 0.09, "strain energy of the fixed cell, eV": 0.0, "atoms around the guest (x y z from it, Å)": "C 1.56 -0.26 -1.46; C -1.00 1.22 -1.46; C -1.05 -1.81 0.85; W 0.76 1.32 2.09; W -1.88 -0.29 2.02; W 0.69 -1.77 2.02; W -0.15 2.79 -0.31; W 2.49 1.27 -0.31; W 0.73 1.27 -2.68; W 2.53 -1.77 -0.33; W -2.80 1.31 -0.33; W -1.88 -0.19 -2.73; W 0.78 -1.72 -2.73; C 1.61 2.79 0.84; W -2.81 -1.79 -0.27; W -0.15 -3.33 -0.27"}}, "on the C site": {"solution energy, eV": {"against pure C": {"r²SCAN": 4.66, "PBEsol": 4.75, "RPBE": 4.7, "optB86b-vdW": 4.65}, "W-rich": {"r²SCAN": 4.58, "PBEsol": 4.54, "RPBE": 4.59, "optB86b-vdW": 4.49}, "C-rich": {"r²SCAN": 4.66, "PBEsol": 4.75, "RPBE": 4.7, "optB86b-vdW": 4.65}}, "agreement": "r²SCAN, PBEsol, RPBE and optB86b-vdW put its value against pure C from 4.65 to 4.75 eV, a spread of 2% of r²SCAN's value.", "in r²SCAN": {"guest's nearest atoms' distances, Å": {"W": [2.32, 2.32, 2.32, 2.71, 2.71, 2.71]}, "guest's Bader charge, e": -0.5, "guest's Bader volume, Å³": 14.3, "guest's moment, μB": 0.0, "relaxation volume, Å³": 13.3, "those distances in the perfect crystal, Å": {"W": [2.1, 2.1, 2.1, 2.1, 2.1, 2.1]}, "guest's distance from the site, Å": 1.01, "largest move of a host atom, Å": 0.6, "strain energy of the fixed cell, eV": 0.14, "atoms around the guest (x y z from it, Å)": "W -2.32 0.00 -0.02; W 1.16 -2.01 -0.02; W 1.16 2.01 -0.02; W 1.66 0.00 2.14; W -0.83 -1.44 2.14; W -0.83 1.44 2.14; W -0.90 -1.56 -2.55; W -0.90 1.56 -2.55; W 1.80 0.00 -2.55; C 0.01 -3.07 -1.36; C -2.66 -1.53 -1.36; C -2.66 1.53 -1.36; C 0.01 3.07 -1.36; C 2.65 -1.54 -1.36; C 2.65 1.54 -1.36; W -1.74 -3.01 -0.16; W 3.48 0.00 -0.16; W -1.74 3.01 -0.16", "each Wyckoff site's energy over the lowest, with the quicker settings, eV": [["1a", 0.0], ["2d", 0.37]]}}, "added, as an interstitial": {"solution energy, eV": {"r²SCAN": 5.28, "PBEsol": 4.97, "RPBE": 5.23, "optB86b-vdW": 4.93}, "agreement": "r²SCAN, PBEsol, RPBE and optB86b-vdW put it from 4.93 to 5.28 eV, a spread of 7% of r²SCAN's value.", "in r²SCAN": {"form": "The guest lies off the sites, 2.08 Å from the nearest.", "guest's nearest atoms' distances, Å": {"C": [2.23, 2.39], "W": [2.45, 2.45, 2.45, 2.46, 2.46, 2.46]}, "guest's Bader charge, e": -0.15, "guest's Bader volume, Å³": 12.5, "guest's moment, μB": 0.0, "relaxation volume, Å³": 14.2, "atoms around the guest (x y z from it, Å)": "C 0.00 0.00 2.23; C 0.00 0.00 -2.39; W 1.03 -1.79 1.32; W -2.07 0.00 1.32; W 1.03 1.79 1.32; W -1.01 1.75 -1.42; W -1.01 -1.75 -1.42; W 2.02 0.00 -1.42; C -2.63 1.52 -0.06; C 0.00 3.03 -0.06; C -2.63 -1.52 -0.06; C 0.00 -3.03 -0.06; C 2.63 -1.52 -0.06; C 2.63 1.52 -0.06", "strain energy of the fixed cell, eV": 0.16}}}, "compared": {"W-rich": {"lowest of these sites": {"r²SCAN": "W site", "PBEsol": "W site", "RPBE": "W site", "optB86b-vdW": "W site"}, "each route's highest saddle over the guest on its lowest site, or in a pair with a vacancy where that lies lower, eV": {"as an interstitial": {"r²SCAN": 3.17, "PBEsol": 3.11, "RPBE": 3.16, "optB86b-vdW": 2.93}, "by W vacancies": {"r²SCAN": 3.31, "PBEsol": 3.74, "RPBE": 3.16, "optB86b-vdW": 3.51}}, "such a pair's depth under the lowest site, with its vacancy paid for and with no clusters, eV": {"on W sites": {"r²SCAN": 0.11, "PBEsol": -0.58, "RPBE": -0.04, "optB86b-vdW": -0.37}}, "lowest of these routes": {"r²SCAN": "as an interstitial", "PBEsol": "as an interstitial", "RPBE": "by W vacancies", "optB86b-vdW": "as an interstitial"}}, "C-rich": {"lowest of these sites": {"r²SCAN": "W site", "PBEsol": "W site", "RPBE": "W site", "optB86b-vdW": "W site"}, "each route's highest saddle over the guest on its lowest site, or in a pair with a vacancy where that lies lower, eV": {"as an interstitial": {"r²SCAN": 3.25, "PBEsol": 3.22, "RPBE": 3.23, "optB86b-vdW": 3.01}, "by W vacancies": {"r²SCAN": 3.31, "PBEsol": 3.64, "RPBE": 3.12, "optB86b-vdW": 3.43}}, "such a pair's depth under the lowest site, with its vacancy paid for and with no clusters, eV": {"on W sites": {"r²SCAN": 0.15, "PBEsol": -0.48, "RPBE": 0.01, "optB86b-vdW": -0.29}}, "lowest of these routes": {"r²SCAN": "as an interstitial", "PBEsol": "as an interstitial", "RPBE": "by W vacancies", "optB86b-vdW": "as an interstitial"}}}, "run_times": ["r²SCAN relaxation of the perfect supercell, in our DFT code (108 atoms): 67 s on 16 vCPUs (AMD EPYC).", "r²SCAN single points at the full cutoff, on the fine mesh with a search for lower electronic states, and on the coarse mesh, in our DFT code (108 atoms): 390 s on 32 vCPUs (AMD EPYC).", "single points in PBEsol, RPBE, optB86b-vdW, in our DFT code (108 atoms): 149 s on 8 vCPUs (AMD EPYC).", "relaxations of a reference crystal or molecule in each functional, in our DFT code, 8 runs (1 to 9 atoms): 4 to 70 s each on 8 vCPUs (AMD EPYC).", "a search for single sites' forms with the learned potential PET-OMat-S 1.0, which only proposes structures, 2 runs (108 atoms): 87 to 163 s each on 4 vCPUs (AMD EPYC).", "r²SCAN relaxations of one site, in our DFT code, 2 runs (108 atoms): 125 to 368 s each on 8 vCPUs (AMD EPYC 9755).", "r²SCAN single points at the full cutoff, on the fine mesh with a search for lower electronic states, and on the coarse mesh, in our DFT code, 6 runs (108 to 109 atoms): 28 to 40 s each on one H100.", "single points in PBEsol, RPBE, optB86b-vdW, in our DFT code, 3 runs (108 to 109 atoms): 11 to 25 s each on one H100.", "a search for forms and paths with the learned potential PET-OMat-S 1.0, which only proposes structures (109 atoms): 1,953 s on 8 vCPUs (Intel Xeon).", "a stretch of the search for the lowest path, which is many r²SCAN relaxations and elastic bands, in our DFT code (109 atoms): 554 s on one H100."]}